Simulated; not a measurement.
{"formula": "Y4BiAs2Se", "space_group": "P2/m", "property": "electric field gradients and quadrupole couplings", "method": {"name": "r²SCAN+rVV10", "program": "dft", "known_error": "In our tests on 74 crystals, 83 quadrupole couplings of various elements lay typically 10% from the measured ones, and within 25% four times in five, though small ones can be far off."}, "notes": ["The gradients are for atoms at rest. Vzz is the tensor's principal value of largest size. A coupling is the size of eQVzz/h, for the isotope's tabulated quadrupole moment Q (Stone, IAEA, INDC(NDS)-0833, 2021, and for Bi arXiv:2503.19488). A site's number counts its element's sites in the structure's order. The gradients are calculated with harder PAW data than usual, which can change the gradients at elements other than Bi by about a tenth.", "Spin–orbit coupling is left out, which can move the gradients at and beside Bi. In our tests it moved some heavy elements' by next to nothing, and Bi's in Bi₂Se₃ by over half."], "caution": "Some of these results are doubtful; see the notes after them.", "values": {"sites": {"Y1": {"Vzz_1e21_V_per_m2": -3.47, "asymmetry": 0.15}, "Y2": {"Vzz_1e21_V_per_m2": 3.4, "asymmetry": 0.0}, "Bi": {"Vzz_1e21_V_per_m2": 2.27, "asymmetry": 0.18, "Vzz_axis": "along a", "isotope": "209Bi", "quadrupole_coupling_size_MHz": 23.2, "highest_NQR_line_MHz": 3.86}, "As1": {"Vzz_1e21_V_per_m2": 1.1, "asymmetry": 0.4, "isotope": "75As", "quadrupole_coupling_size_MHz": 8.3, "highest_NQR_line_MHz": 4.26}, "As2": {"Vzz_1e21_V_per_m2": -1.23, "asymmetry": 0.48, "isotope": "75As", "quadrupole_coupling_size_MHz": 9.22, "highest_NQR_line_MHz": 4.78}, "Se": {"Vzz_1e21_V_per_m2": -2.56, "asymmetry": 0.39}}}, "structure": {"cell": {"a": 7.226, "b": 4.169, "c": 7.284, "beta": 109.26}, "sites": [["Y", "2m", 0.2489, 0, 0.734], ["Y", "2n", 0.2611, 0.5, 0.269], ["Bi", "1a", 0, 0, 0], ["As", "1f", 0, 0.5, 0.5], ["As", "1g", 0.5, 0, 0.5], ["Se", "1e", 0.5, 0.5, 0]], "relaxed_in": "r²SCAN+rVV10", "starting_structure": "a calculated one from the Alexandria database"}, "ground_state": {"method": "r²SCAN+rVV10", "program": "dft", "energy_above_hull_meV_per_atom": 36, "magnetic_order": "none"}, "notes_on_the_results": {"notes": ["At Bi, a coarser mesh of k-points changes the gradient by 15%.", "By Löwdin's projections, Bi's p orbital along the axis of Vzz holds 1.33 electrons, and the two across it 1.31 each on average. These counts move charge from anions to cations, so they compare only between sites with like neighbours, and to about 0.03 electron. In our tests an imbalance of under 0.2 electron followed the gradient poorly.", "At Y1, Y2, As1, As2 and Se, a coarser mesh of k-points may change the gradient by up to a quarter, or by 0.04 × 10²¹ V/m² where it is small."]}, "run_times": {"this_property": ["r²SCAN+rVV10 single point with electric field gradients, 2 runs (8 atoms, 800 eV cutoff): 44 s (972 k-points) and 1.7 min (1,936 k-points) on 16 vCPUs (AMD EPYC).", "r²SCAN+rVV10 single point (8 atoms, 420 k-points): 15 s on 16 vCPUs (AMD EPYC).", "Together these used 43 vCPU-minutes."]}}